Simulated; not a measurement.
{"material": "amorphous Ga₀.₇Zr₀.₃O₁.₄₁N₀.₁₆ on GaN", "family": "amorphous insulators on GaN and silicon carbide", "design": {"channel": "GaN", "host": "Ga", "guest": "Zr", "share": 0.3, "nitrogen": 0.1}, "what": "one periodic stack of amorphous Ga₀.₇Zr₀.₃O₁.₄₁N₀.₁₆ and GaN(0001), with two interfaces", "formula": "Ga152Zr14H18N128O73", "method": "Quenched from the melt with the learned potential PET-MAD, and partly relaxed in r²SCAN with the channel's inner planes held. The barriers use this stack's line-up, HSE06 edges for the channel, and dielectric-dependent PBE0 edges for the vibrating glass. The channel is two mirrored halves, whose backs are capped with hydrogen and face each other across a gap.", "check_against_measurements": {"summary": "Barriers for holes were compared with 18 photoemission values from three groups, mostly of simple oxides on GaN. A change of insulator within one group's values was 0.63 eV off, against 1.03 eV for predicting no change, but among the metal oxides alone it was hardly better than predicting no change. Barriers for electrons failed the same check (1.6 eV off, no better than no change), and oxynitrides, the interface's own dipole and the other properties are unchecked.", "properties": {"barrier for holes": {"bar": "missed, with an error in a change of 0.63 eV, where 0.5 was allowed and predicting no change gives 1.03", "least_change_taken_as_resolved": "0.65 eV"}}, "failed": {"barrier for electrons": "an error in a change of 1.63 eV, against a bar of 0.50 and 1.60 for predicting no change"}}, "known_limit": "Against 12 measured cases on GaN and SiC, ten of this method's conduction edges were within about 0.8 eV, as often high as low. MgO's was about 3 eV too low, and that of an oxide of Al and Ti 1.5 eV too high. So a change in the barrier for electrons between insulators was no better than predicting none.", "caveats": ["By our own rule, a cell is partly crystallised if its cations' strongest Bragg peak is over half a perfect crystal's. Glassy ones have 0.15 to 0.4 of it, and some lie between.", "The hybrid's gaps of these glasses can miss those of real films by about 2 eV either way. Silica's is 9.9 eV against a measured 8.9 (Afanas'ev and Stesmans, 2000), and MgO's barriers on GaN are 2.3 eV for holes and 0.1 for electrons, against a measured 1.2 and 2.8 (Supardan and colleagues, 2019)."], "against_photoemission": "This very pair wasn't compared. In the check's Ga₂O₃ on GaN, the insulator's conduction edge over the channel's valence edge is 0.38 eV below one group's measured value, and the barrier for holes is within 0.1 eV of one group's measured value. Nitrogen moves the valence edge, and this design may miss by another amount.", "quench_ps": 14.1, "partly_crystallised": false, "strongest_bragg_peak_of_the_cations": 0.212, "barriers_ev": {"electrons": 0.838, "holes": 0.699}, "r2scan_gap_at_one_k_point_ev": 1.617, "largest_force_left_ev_angstrom": 0.084, "structure_from_learned_potential": {"lattice_angstrom": [[9.567, 5.524, 0.0], [-9.567, 5.524, 0.0], [0.0, 0.0, 46.214]], "sites_fractional": [["Ga", 0.9973, 0.4904, 0.6008], ["Ga", 0.171, 0.836, 0.6046], ["Ga", 0.0028, 0.9939, 0.6079], ["Ga", 0.1688, 0.3278, 0.6079], ["Ga", 0.3308, 0.6637, 0.6055], ["Ga", 0.3352, 0.1605, 0.6071], ["Ga", 0.4979, 0.4966, 0.6109], ["Ga", 0.6615, 0.8243, 0.6051], ["Ga", 0.5145, 0.0054, 0.6107], ["Ga", 0.6698, 0.3358, 0.6061], ["Ga", 0.8319, 0.6642, 0.6072], ["Ga", 0.839, 0.164, 0.6047], ["N", 0.1653, 0.665, 0.5924], ["N", 0.3435, 0.9993, 0.5937], ["N", 0.1677, 0.1601, 0.5934], ["N", 0.3338, 0.4965, 0.594], ["N", 0.498, 0.8337, 0.5932], ["N", 0.4994, 0.3323, 0.5945], ["N", 0.6624, 0.6582, 0.5931], ["N", 0.8336, 0.9924, 0.5939], ["N", 0.6741, 0.1706, 0.5927], ["N", 0.834, 0.5011, 0.5917], ["N", 1.0, 0.8296, 0.5929], ["N", 0.0061, 0.3269, 0.5909], ["Ga", 0.1674, 0.6673, 0.55], ["Ga", 0.3361, 0.0008, 0.5513], ["Ga", 0.1667, 0.1658, 0.5512], ["Ga", 0.3339, 0.499, 0.5515], ["Ga", 0.4996, 0.8346, 0.5511], ["Ga", 0.4996, 0.334, 0.5517], ["Ga", 0.6653, 0.6644, 0.5511], ["Ga", 0.8337, 0.9986, 0.551], ["Ga", 0.6669, 0.1669, 0.5509], ["Ga", 0.8323, 0.5004, 0.55], ["Ga", 0.9994, 0.8328, 0.5508], ["Ga", 0.0013, 0.3315, 0.5495], ["N", 0.0, 0.5, 0.5371], ["N", 0.1667, 0.8333, 0.5371], ["N", 0.0, 0.0, 0.5371], ["N", 0.1667, 0.3333, 0.5371], ["N", 0.3333, 0.6667, 0.5371], ["N", 0.3333, 0.1667, 0.5371], ["N", 0.5, 0.5, 0.5371], ["N", 0.6667, 0.8333, 0.5371], ["N", 0.5, 0.0, 0.5371], ["N", 0.6667, 0.3333, 0.5371], ["N", 0.8333, 0.6667, 0.5371], ["N", 0.8333, 0.1667, 0.5371], ["Ga", 0.0, 0.5, 0.4947], ["Ga", 0.1667, 0.8333, 0.4947], ["Ga", 0.0, 0.0, 0.4947], ["Ga", 0.1667, 0.3333, 0.4947], ["Ga", 0.3333, 0.6667, 0.4947], ["Ga", 0.3333, 0.1667, 0.4947], ["Ga", 0.5, 0.5, 0.4947], ["Ga", 0.6667, 0.8333, 0.4947], ["Ga", 0.5, 0.0, 0.4947], ["Ga", 0.6667, 0.3333, 0.4947], ["Ga", 0.8333, 0.6667, 0.4947], ["Ga", 0.8333, 0.1667, 0.4947], ["N", 0.1667, 0.6667, 0.4809], ["N", 0.3333, 1.0, 0.4809], ["N", 0.1667, 0.1667, 0.4809], ["N", 0.3333, 0.5, 0.4809], ["N", 0.5, 0.8333, 0.4809], ["N", 0.5, 0.3333, 0.4809], ["N", 0.6667, 0.6667, 0.4809], ["N", 0.8333, 1.0, 0.4809], ["N", 0.6667, 0.1667, 0.4809], ["N", 0.8333, 0.5, 0.4809], ["N", 0.0, 0.8333, 0.4809], ["N", 1.0, 0.3333, 0.4809], ["Ga", 0.1667, 0.6667, 0.4385], ["Ga", 0.3333, 1.0, 0.4385], ["Ga", 0.1667, 0.1667, 0.4385], ["Ga", 0.3333, 0.5, 0.4385], ["Ga", 0.5, 0.8333, 0.4385], ["Ga", 0.5, 0.3333, 0.4385], ["Ga", 0.6667, 0.6667, 0.4385], ["Ga", 0.8333, 1.0, 0.4385], ["Ga", 0.6667, 0.1667, 0.4385], ["Ga", 0.8333, 0.5, 0.4385], ["Ga", 0.0, 0.8333, 0.4385], ["Ga", 1.0, 0.3333, 0.4385], ["N", 0.0, 0.5, 0.4247], ["N", 0.1667, 0.8333, 0.4247], ["N", 0.0, 0.0, 0.4247], ["N", 0.1667, 0.3333, 0.4247], ["N", 0.3333, 0.6667, 0.4247], ["N", 0.3333, 0.1667, 0.4247], ["N", 0.5, 0.5, 0.4247], ["N", 0.6667, 0.8333, 0.4247], ["N", 0.5, 0.0, 0.4247], ["N", 0.6667, 0.3333, 0.4247], ["N", 0.8333, 0.6667, 0.4247], ["N", 0.8333, 0.1667, 0.4247], ["Ga", 0.0, 0.5, 0.3823], ["Ga", 0.1667, 0.8333, 0.3823], ["Ga", 0.0, 0.0, 0.3823], ["Ga", 0.1667, 0.3333, 0.3823], ["Ga", 0.3333, 0.6667, 0.3823], ["Ga", 0.3333, 0.1667, 0.3823], ["Ga", 0.5, 0.5, 0.3823], ["Ga", 0.6667, 0.8333, 0.3823], ["Ga", 0.5, 0.0, 0.3823], ["Ga", 0.6667, 0.3333, 0.3823], ["Ga", 0.8333, 0.6667, 0.3823], ["Ga", 0.8333, 0.1667, 0.3823], ["N", 0.1667, 0.6667, 0.3685], ["N", 0.3333, 1.0, 0.3685], ["N", 0.1667, 0.1667, 0.3685], ["N", 0.3333, 0.5, 0.3685], ["N", 0.5, 0.8333, 0.3685], ["N", 0.5, 0.3333, 0.3685], ["N", 0.6667, 0.6667, 0.3685], ["N", 0.8333, 1.0, 0.3685], ["N", 0.6667, 0.1667, 0.3685], ["N", 0.8333, 0.5, 0.3685], ["N", 0.0, 0.8333, 0.3685], ["N", 1.0, 0.3333, 0.3685], ["H", 0.3333, 1.0, 0.3464], ["H", 0.1667, 0.1667, 0.3464], ["H", 0.3333, 0.5, 0.3464], ["H", 0.5, 0.8333, 0.3464], ["H", 0.6667, 0.6667, 0.3464], ["H", 0.6667, 0.1667, 0.3464], ["H", 0.8333, 0.5, 0.3464], ["H", 0.0, 0.8333, 0.3464], ["H", 1.0, 0.3333, 0.3464], ["Ga", 0.9993, 0.5048, 0.0014], ["Ga", 0.1659, 0.8356, 0.0011], ["Ga", 0.001, 0.0, 0.0009], ["Ga", 0.1607, 0.3365, 0.0016], ["Ga", 0.3345, 0.6726, 0.9999], ["Ga", 0.3332, 0.1757, 0.0005], ["Ga", 0.4954, 0.4996, 0.9995], ["Ga", 0.6699, 0.8346, 0.0001], ["Ga", 0.5, 0.0007, 0.001], ["Ga", 0.6693, 0.3395, 0.9951], ["Ga", 0.8311, 0.6671, 0.0004], ["Ga", 0.8328, 0.169, 0.0005], ["N", 0.1684, 0.6703, 0.0141], ["N", 0.3338, 0.0067, 0.0135], ["N", 0.165, 0.1709, 0.0143], ["N", 0.3303, 0.5031, 0.0138], ["N", 0.5025, 0.8356, 0.0145], ["N", 0.5026, 0.3373, 0.0126], ["N", 0.6627, 0.6636, 0.0142], ["N", 0.8349, 0.003, 0.0136], ["N", 0.6657, 0.1709, 0.0129], ["N", 0.831, 0.5005, 0.0139], ["N", 0.9989, 0.8324, 0.0149], ["N", 0.9962, 0.336, 0.0147], ["Ga", 0.1671, 0.667, 0.0563], ["Ga", 0.3336, 0.0012, 0.0561], ["Ga", 0.1664, 0.167, 0.0564], ["Ga", 0.3335, 0.5009, 0.0561], ["Ga", 0.5006, 0.8336, 0.0563], ["Ga", 0.5016, 0.3342, 0.0554], ["Ga", 0.6661, 0.6659, 0.0561], ["Ga", 0.8334, 0.0003, 0.056], ["Ga", 0.6667, 0.1683, 0.0554], ["Ga", 0.8319, 0.4993, 0.0558], ["Ga", 0.9996, 0.8327, 0.0566], ["Ga", 0.9993, 0.3336, 0.0567], ["N", 0.0, 0.5, 0.07], ["N", 0.1667, 0.8333, 0.07], ["N", 0.0, 0.0, 0.07], ["N", 0.1667, 0.3333, 0.07], ["N", 0.3333, 0.6667, 0.07], ["N", 0.3333, 0.1667, 0.07], ["N", 0.5, 0.5, 0.07], ["N", 0.6667, 0.8333, 0.07], ["N", 0.5, 0.0, 0.07], ["N", 0.6667, 0.3333, 0.07], ["N", 0.8333, 0.6667, 0.07], ["N", 0.8333, 0.1667, 0.07], ["Ga", 0.0, 0.5, 0.1124], ["Ga", 0.1667, 0.8333, 0.1124], ["Ga", 0.0, 0.0, 0.1124], ["Ga", 0.1667, 0.3333, 0.1124], ["Ga", 0.3333, 0.6667, 0.1124], ["Ga", 0.3333, 0.1667, 0.1124], ["Ga", 0.5, 0.5, 0.1124], ["Ga", 0.6667, 0.8333, 0.1124], ["Ga", 0.5, 0.0, 0.1124], ["Ga", 0.6667, 0.3333, 0.1124], ["Ga", 0.8333, 0.6667, 0.1124], ["Ga", 0.8333, 0.1667, 0.1124], ["N", 0.1667, 0.6667, 0.1262], ["N", 0.3333, 1.0, 0.1262], ["N", 0.1667, 0.1667, 0.1262], ["N", 0.3333, 0.5, 0.1262], ["N", 0.5, 0.8333, 0.1262], ["N", 0.5, 0.3333, 0.1262], ["N", 0.6667, 0.6667, 0.1262], ["N", 0.8333, 1.0, 0.1262], ["N", 0.6667, 0.1667, 0.1262], ["N", 0.8333, 0.5, 0.1262], ["N", 0.0, 0.8333, 0.1262], ["N", 1.0, 0.3333, 0.1262], ["Ga", 0.1667, 0.6667, 0.1686], ["Ga", 0.3333, 1.0, 0.1686], ["Ga", 0.1667, 0.1667, 0.1686], ["Ga", 0.3333, 0.5, 0.1686], ["Ga", 0.5, 0.8333, 0.1686], ["Ga", 0.5, 0.3333, 0.1686], ["Ga", 0.6667, 0.6667, 0.1686], ["Ga", 0.8333, 1.0, 0.1686], ["Ga", 0.6667, 0.1667, 0.1686], ["Ga", 0.8333, 0.5, 0.1686], ["Ga", 0.0, 0.8333, 0.1686], ["Ga", 1.0, 0.3333, 0.1686], ["N", 0.0, 0.5, 0.1824], ["N", 0.1667, 0.8333, 0.1824], ["N", 0.0, 0.0, 0.1824], ["N", 0.1667, 0.3333, 0.1824], ["N", 0.3333, 0.6667, 0.1824], ["N", 0.3333, 0.1667, 0.1824], ["N", 0.5, 0.5, 0.1824], ["N", 0.6667, 0.8333, 0.1824], ["N", 0.5, 0.0, 0.1824], ["N", 0.6667, 0.3333, 0.1824], ["N", 0.8333, 0.6667, 0.1824], ["N", 0.8333, 0.1667, 0.1824], ["Ga", 0.0, 0.5, 0.2248], ["Ga", 0.1667, 0.8333, 0.2248], ["Ga", 0.0, 0.0, 0.2248], ["Ga", 0.1667, 0.3333, 0.2248], ["Ga", 0.3333, 0.6667, 0.2248], ["Ga", 0.3333, 0.1667, 0.2248], ["Ga", 0.5, 0.5, 0.2248], ["Ga", 0.6667, 0.8333, 0.2248], ["Ga", 0.5, 0.0, 0.2248], ["Ga", 0.6667, 0.3333, 0.2248], ["Ga", 0.8333, 0.6667, 0.2248], ["Ga", 0.8333, 0.1667, 0.2248], ["N", 0.1667, 0.6667, 0.2386], ["N", 0.3333, 1.0, 0.2386], ["N", 0.1667, 0.1667, 0.2386], ["N", 0.3333, 0.5, 0.2386], ["N", 0.5, 0.8333, 0.2386], ["N", 0.5, 0.3333, 0.2386], ["N", 0.6667, 0.6667, 0.2386], ["N", 0.8333, 1.0, 0.2386], ["N", 0.6667, 0.1667, 0.2386], ["N", 0.8333, 0.5, 0.2386], ["N", 0.0, 0.8333, 0.2386], ["N", 1.0, 0.3333, 0.2386], ["H", 0.3333, 1.0, 0.2607], ["H", 0.1667, 0.1667, 0.2607], ["H", 0.3333, 0.5, 0.2607], ["H", 0.5, 0.8333, 0.2607], ["H", 0.6667, 0.6667, 0.2607], ["H", 0.6667, 0.1667, 0.2607], ["H", 0.8333, 0.5, 0.2607], ["H", 0.0, 0.8333, 0.2607], ["H", 1.0, 0.3333, 0.2607], ["O", 0.1192, 0.8466, 0.8672], ["Ga", 0.2945, 0.3431, 0.9419], ["Zr", 0.0093, 0.1501, 0.6737], ["Zr", 0.1178, 0.6402, 0.6615], ["Ga", 0.338, 0.4209, 0.8256], ["O", 0.4732, 0.0529, 0.8054], ["O", 0.051, 0.5412, 0.8626], ["O", 0.2817, 0.156, 0.8666], ["O", 0.6795, 0.2242, 0.6983], ["O", 0.9963, 0.4651, 0.6403], ["O", 0.96, 0.9192, 0.7934], ["O", 0.1287, 0.7026, 0.7935], ["O", 0.1733, 0.2899, 0.6474], ["Ga", 0.7605, 0.5362, 0.8271], ["Ga", 0.3612, 0.1283, 0.8307], ["O", 0.8658, 0.2163, 0.8596], ["Ga", 0.3293, 0.1113, 0.7232], ["O", 0.4534, 0.4952, 0.9591], ["Ga", 0.4631, 0.9227, 0.8337], ["Zr", 0.6789, 0.5085, 0.6788], ["N", 0.4027, 0.3017, 0.8132], ["Ga", 0.2128, 0.0201, 0.9441], ["N", 0.4785, 0.4902, 0.6541], ["O", 0.5004, 0.6717, 0.9088], ["O", 0.9697, 0.4645, 0.7459], ["O", 0.1813, 0.8051, 0.7417], ["O", 0.3628, 0.7049, 0.9597], ["Ga", 0.3365, 0.8454, 0.94], ["O", 0.2848, 0.5189, 0.7993], ["N", 0.195, 0.1519, 0.6966], ["Ga", 0.8503, 0.5127, 0.9411], ["Ga", 0.0824, 0.6885, 0.8874], ["Ga", 0.0112, 0.3265, 0.7346], ["O", 0.8398, 0.1859, 0.9598], ["O", 0.6214, 0.796, 0.644], ["Zr", 0.9888, 0.6468, 0.723], ["N", 0.5851, 0.0577, 0.65], ["O", 0.1889, 0.9809, 0.8157], ["O", 0.9925, 0.066, 0.8633], ["Ga", 0.8729, 0.3805, 0.872], ["Ga", 0.661, 0.3097, 0.7305], ["O", 0.0224, 0.9798, 0.9623], ["Ga", 0.8703, 0.9986, 0.7747], ["N", 0.6865, 0.3464, 0.9539], ["O", 0.3126, 0.1972, 0.9597], ["O", 0.5088, 0.9929, 0.9607], ["Ga", 0.9918, 0.3493, 0.9437], ["Zr", 0.1548, 0.5885, 0.82], ["Ga", 0.5148, 0.6813, 0.9471], ["O", 0.9451, 0.1122, 0.7417], ["O", 0.4165, 0.0328, 0.857], ["O", 0.9219, 0.7256, 0.7552], ["O", 0.688, 0.08, 0.9029], ["Zr", 0.3503, 0.819, 0.7201], ["N", 0.4831, 0.2124, 0.7494], ["O", 0.6822, 0.8097, 0.9614], ["O", 0.8124, 0.6669, 0.6468], ["Zr", 0.1077, 0.8678, 0.7789], ["Zr", 0.7789, 0.9999, 0.8767], ["O", 0.3086, 0.7439, 0.8422], ["O", 0.1576, 0.3274, 0.8426], ["Ga", 0.9695, 0.2386, 0.8269], ["O", 0.9683, 0.2905, 0.6954], ["O", 0.7339, 0.2373, 0.7601], ["O", 0.5432, 0.8327, 0.8072], ["O", 0.0143, 0.9792, 0.649], ["Zr", 0.9125, 0.8338, 0.9313], ["O", 0.8096, 0.894, 0.907], ["Ga", 0.5507, 0.104, 0.7706], ["Zr", 0.993, 0.896, 0.8395], ["Ga", 0.1349, 0.1709, 0.7367], ["Ga", 0.859, 0.8182, 0.674], ["O", 0.7355, 0.5001, 0.7272], ["O", 0.5175, 0.9519, 0.7485], ["O", 0.1949, 0.8552, 0.9613], ["O", 0.6937, 0.3652, 0.6459], ["O", 0.7116, 0.8218, 0.7621], ["O", 0.1908, 0.0528, 0.7527], ["Ga", 0.4992, 0.1351, 0.6738], ["Zr", 0.3984, 0.6947, 0.8786], ["O", 0.4479, 0.5824, 0.8482], ["Zr", 0.7134, 0.6292, 0.7644], ["O", 0.2242, 0.3344, 0.906], ["O", 0.8832, 0.1836, 0.6441], ["O", 0.0019, 0.5062, 0.9612], ["O", 0.8892, 0.3703, 0.9129], ["Ga", 0.6387, 0.9385, 0.6692], ["O", 0.3005, 0.6431, 0.646], ["O", 0.7427, 0.4118, 0.8541], ["O", 0.9355, 0.6563, 0.912], ["O", 0.7787, 0.8496, 0.8459], ["O", 0.8405, 0.6636, 0.9607], ["O", 0.1428, 0.3427, 0.9609], ["O", 0.9043, 0.5235, 0.685], ["O", 0.1742, 0.6486, 0.7017], ["Ga", 0.3394, 0.2984, 0.6684], ["O", 0.1695, 0.8293, 0.6451], ["O", 0.4948, 0.4924, 0.7589], ["O", 0.0167, 0.8138, 0.6927], ["O", 0.2614, 0.7342, 0.9045], ["O", 0.8166, 0.9698, 0.6817], ["O", 0.7101, 0.6829, 0.6961], ["O", 0.5623, 0.8727, 0.8626], ["Ga", 0.1778, 0.9696, 0.6734], ["O", 0.3608, 0.0145, 0.9201], ["Ga", 0.1602, 0.2172, 0.8753], ["Ga", 0.3266, 0.5063, 0.7605], ["Ga", 0.4626, 0.6511, 0.6636], ["Zr", 0.6614, 0.1576, 0.9379], ["O", 0.4844, 0.7912, 0.6905], ["Ga", 0.4599, 0.3253, 0.7764], ["Zr", 0.8281, 0.3114, 0.6666], ["O", 0.1026, 0.9684, 0.912], ["O", 0.4996, 0.305, 0.6893], ["O", 0.9728, 0.3971, 0.8088], ["O", 0.3356, 0.1416, 0.6475], ["O", 0.3927, 0.6853, 0.748], ["O", 0.8562, 0.1075, 0.8016], ["Ga", 0.2746, 0.9998, 0.8846], ["Ga", 0.6093, 0.7336, 0.8296], ["N", 0.3467, 0.9909, 0.6966], ["Ga", 0.5445, 0.8197, 0.7681], ["Ga", 0.8605, 0.3958, 0.7801], ["O", 0.6573, 0.6185, 0.8079], ["N", 0.1883, 0.3567, 0.7422], ["O", 0.7493, 0.4732, 0.7877], ["O", 0.9217, 0.7017, 0.829]]}, "structure_after_r2scan": {"lattice_angstrom": [[9.567, 5.524, 0.0], [-9.567, 5.524, 0.0], [0.0, 0.0, 46.214]], "sites_fractional": [["Ga", 0.9973, 0.4913, 0.6022], ["Ga", 0.1696, 0.8357, 0.6055], ["Ga", 0.0023, 0.9947, 0.6079], ["Ga", 0.1684, 0.3279, 0.6076], ["Ga", 0.3381, 0.6641, 0.6052], ["Ga", 0.3346, 0.1605, 0.6071], ["Ga", 0.4968, 0.4951, 0.6108], ["Ga", 0.6638, 0.8264, 0.6051], ["Ga", 0.5121, 0.0045, 0.6107], ["Ga", 0.6687, 0.335, 0.6063], ["Ga", 0.8313, 0.664, 0.6079], ["Ga", 0.8379, 0.165, 0.6053], ["N", 0.1679, 0.6652, 0.5934], ["N", 0.3412, 0.9981, 0.5938], ["N", 0.1675, 0.1603, 0.5933], ["N", 0.3336, 0.4948, 0.5934], ["N", 0.5008, 0.8352, 0.593], ["N", 0.4991, 0.3314, 0.5942], ["N", 0.6625, 0.6587, 0.5932], ["N", 0.8347, 0.9949, 0.5938], ["N", 0.6731, 0.1702, 0.5928], ["N", 0.8344, 0.5012, 0.5922], ["N", 0.9995, 0.8294, 0.5932], ["N", 0.0053, 0.3283, 0.5914], ["Ga", 0.1675, 0.6673, 0.5506], ["Ga", 0.3357, 0.0005, 0.5514], ["Ga", 0.1667, 0.1657, 0.5512], ["Ga", 0.3338, 0.4985, 0.5512], ["Ga", 0.5001, 0.8349, 0.551], ["Ga", 0.4996, 0.3339, 0.5516], ["Ga", 0.6653, 0.6644, 0.5513], ["Ga", 0.8339, 0.9992, 0.5511], ["Ga", 0.6669, 0.1669, 0.551], ["Ga", 0.8324, 0.5006, 0.5504], ["Ga", 0.9992, 0.8327, 0.551], ["Ga", 0.0012, 0.3319, 0.5499], ["N", 0.0, 0.5, 0.5371], ["N", 0.1667, 0.8333, 0.5371], ["N", 0.0, 0.0, 0.5371], ["N", 0.1667, 0.3333, 0.5371], ["N", 0.3333, 0.6667, 0.5371], ["N", 0.3333, 0.1667, 0.5371], ["N", 0.5, 0.5, 0.5371], ["N", 0.6667, 0.8333, 0.5371], ["N", 0.5, 0.0, 0.5371], ["N", 0.6667, 0.3333, 0.5371], ["N", 0.8333, 0.6667, 0.5371], ["N", 0.8333, 0.1667, 0.5371], ["Ga", 0.0, 0.5, 0.4947], ["Ga", 0.1667, 0.8333, 0.4947], ["Ga", 0.0, 0.0, 0.4947], ["Ga", 0.1667, 0.3333, 0.4947], ["Ga", 0.3333, 0.6667, 0.4947], ["Ga", 0.3333, 0.1667, 0.4947], ["Ga", 0.5, 0.5, 0.4947], ["Ga", 0.6667, 0.8333, 0.4947], ["Ga", 0.5, 0.0, 0.4947], ["Ga", 0.6667, 0.3333, 0.4947], ["Ga", 0.8333, 0.6667, 0.4947], ["Ga", 0.8333, 0.1667, 0.4947], ["N", 0.1667, 0.6667, 0.4809], ["N", 0.3333, 1.0, 0.4809], ["N", 0.1667, 0.1667, 0.4809], ["N", 0.3333, 0.5, 0.4809], ["N", 0.5, 0.8333, 0.4809], ["N", 0.5, 0.3333, 0.4809], ["N", 0.6667, 0.6667, 0.4809], ["N", 0.8333, 1.0, 0.4809], ["N", 0.6667, 0.1667, 0.4809], ["N", 0.8333, 0.5, 0.4809], ["N", 0.0, 0.8333, 0.4809], ["N", 1.0, 0.3333, 0.4809], ["Ga", 0.1667, 0.6667, 0.4385], ["Ga", 0.3333, 1.0, 0.4385], ["Ga", 0.1667, 0.1667, 0.4385], ["Ga", 0.3333, 0.5, 0.4385], ["Ga", 0.5, 0.8333, 0.4385], ["Ga", 0.5, 0.3333, 0.4385], ["Ga", 0.6667, 0.6667, 0.4385], ["Ga", 0.8333, 1.0, 0.4385], ["Ga", 0.6667, 0.1667, 0.4385], ["Ga", 0.8333, 0.5, 0.4385], ["Ga", 0.0, 0.8333, 0.4385], ["Ga", 1.0, 0.3333, 0.4385], ["N", 0.0, 0.5, 0.4247], ["N", 0.1667, 0.8333, 0.4247], ["N", 0.0, 0.0, 0.4247], ["N", 0.1667, 0.3333, 0.4247], ["N", 0.3333, 0.6667, 0.4247], ["N", 0.3333, 0.1667, 0.4247], ["N", 0.5, 0.5, 0.4247], ["N", 0.6667, 0.8333, 0.4247], ["N", 0.5, 0.0, 0.4247], ["N", 0.6667, 0.3333, 0.4247], ["N", 0.8333, 0.6667, 0.4247], ["N", 0.8333, 0.1667, 0.4247], ["Ga", 0.0, 0.5, 0.3823], ["Ga", 0.1667, 0.8333, 0.3823], ["Ga", 0.0, 0.0, 0.3823], ["Ga", 0.1667, 0.3333, 0.3823], ["Ga", 0.3333, 0.6667, 0.3823], ["Ga", 0.3333, 0.1667, 0.3823], ["Ga", 0.5, 0.5, 0.3823], ["Ga", 0.6667, 0.8333, 0.3823], ["Ga", 0.5, 0.0, 0.3823], ["Ga", 0.6667, 0.3333, 0.3823], ["Ga", 0.8333, 0.6667, 0.3823], ["Ga", 0.8333, 0.1667, 0.3823], ["N", 0.1667, 0.6667, 0.3685], ["N", 0.3333, 1.0, 0.3685], ["N", 0.1667, 0.1667, 0.3685], ["N", 0.3333, 0.5, 0.3685], ["N", 0.5, 0.8333, 0.3685], ["N", 0.5, 0.3333, 0.3685], ["N", 0.6667, 0.6667, 0.3685], ["N", 0.8333, 1.0, 0.3685], ["N", 0.6667, 0.1667, 0.3685], ["N", 0.8333, 0.5, 0.3685], ["N", 0.0, 0.8333, 0.3685], ["N", 1.0, 0.3333, 0.3685], ["H", 0.3333, 1.0, 0.3464], ["H", 0.1667, 0.1667, 0.3464], ["H", 0.3333, 0.5, 0.3464], ["H", 0.5, 0.8333, 0.3464], ["H", 0.6667, 0.6667, 0.3464], ["H", 0.6667, 0.1667, 0.3464], ["H", 0.8333, 0.5, 0.3464], ["H", 0.0, 0.8333, 0.3464], ["H", 1.0, 0.3333, 0.3464], ["Ga", 0.9982, 0.505, 0.0013], ["Ga", 0.1647, 0.8359, 0.0012], ["Ga", 0.9997, 1.0, 0.001], ["Ga", 0.1595, 0.3367, 0.0017], ["Ga", 0.3333, 0.6728, 1.0], ["Ga", 0.332, 0.1755, 0.0004], ["Ga", 0.4947, 0.5002, 0.9995], ["Ga", 0.6681, 0.8343, 0.0001], ["Ga", 0.499, 0.0007, 0.001], ["Ga", 0.6686, 0.3403, 0.9954], ["Ga", 0.8306, 0.6677, 0.0005], ["Ga", 0.8316, 0.1688, 0.0004], ["N", 0.1674, 0.6706, 0.0141], ["N", 0.3331, 0.0071, 0.0136], ["N", 0.1641, 0.1711, 0.0144], ["N", 0.3296, 0.5034, 0.0138], ["N", 0.5015, 0.8358, 0.0145], ["N", 0.5013, 0.3376, 0.0127], ["N", 0.6621, 0.6639, 0.0142], ["N", 0.8335, 0.0027, 0.0136], ["N", 0.6651, 0.1708, 0.013], ["N", 0.8306, 0.5014, 0.0141], ["N", 0.9982, 0.8328, 0.015], ["N", 0.995, 0.336, 0.0148], ["Ga", 0.167, 0.6671, 0.0563], ["Ga", 0.3336, 0.0013, 0.056], ["Ga", 0.1664, 0.1671, 0.0564], ["Ga", 0.3334, 0.5009, 0.0561], ["Ga", 0.5005, 0.8336, 0.0563], ["Ga", 0.5014, 0.3344, 0.0553], ["Ga", 0.666, 0.6659, 0.056], ["Ga", 0.8332, 0.0003, 0.056], ["Ga", 0.6666, 0.1682, 0.0554], ["Ga", 0.8321, 0.4996, 0.0558], ["Ga", 0.9994, 0.8326, 0.0566], ["Ga", 0.9991, 0.3335, 0.0566], ["N", 0.0, 0.5, 0.07], ["N", 0.1667, 0.8333, 0.07], ["N", 0.0, 0.0, 0.07], ["N", 0.1667, 0.3333, 0.07], ["N", 0.3333, 0.6667, 0.07], ["N", 0.3333, 0.1667, 0.07], ["N", 0.5, 0.5, 0.07], ["N", 0.6667, 0.8333, 0.07], ["N", 0.5, 0.0, 0.07], ["N", 0.6667, 0.3333, 0.07], ["N", 0.8333, 0.6667, 0.07], ["N", 0.8333, 0.1667, 0.07], ["Ga", 0.0, 0.5, 0.1124], ["Ga", 0.1667, 0.8333, 0.1124], ["Ga", 0.0, 0.0, 0.1124], ["Ga", 0.1667, 0.3333, 0.1124], ["Ga", 0.3333, 0.6667, 0.1124], ["Ga", 0.3333, 0.1667, 0.1124], ["Ga", 0.5, 0.5, 0.1124], ["Ga", 0.6667, 0.8333, 0.1124], ["Ga", 0.5, 0.0, 0.1124], ["Ga", 0.6667, 0.3333, 0.1124], ["Ga", 0.8333, 0.6667, 0.1124], ["Ga", 0.8333, 0.1667, 0.1124], ["N", 0.1667, 0.6667, 0.1262], ["N", 0.3333, 1.0, 0.1262], ["N", 0.1667, 0.1667, 0.1262], ["N", 0.3333, 0.5, 0.1262], ["N", 0.5, 0.8333, 0.1262], ["N", 0.5, 0.3333, 0.1262], ["N", 0.6667, 0.6667, 0.1262], ["N", 0.8333, 1.0, 0.1262], ["N", 0.6667, 0.1667, 0.1262], ["N", 0.8333, 0.5, 0.1262], ["N", 0.0, 0.8333, 0.1262], ["N", 1.0, 0.3333, 0.1262], ["Ga", 0.1667, 0.6667, 0.1686], ["Ga", 0.3333, 1.0, 0.1686], ["Ga", 0.1667, 0.1667, 0.1686], ["Ga", 0.3333, 0.5, 0.1686], ["Ga", 0.5, 0.8333, 0.1686], ["Ga", 0.5, 0.3333, 0.1686], ["Ga", 0.6667, 0.6667, 0.1686], ["Ga", 0.8333, 1.0, 0.1686], ["Ga", 0.6667, 0.1667, 0.1686], ["Ga", 0.8333, 0.5, 0.1686], ["Ga", 0.0, 0.8333, 0.1686], ["Ga", 1.0, 0.3333, 0.1686], ["N", 0.0, 0.5, 0.1824], ["N", 0.1667, 0.8333, 0.1824], ["N", 0.0, 0.0, 0.1824], ["N", 0.1667, 0.3333, 0.1824], ["N", 0.3333, 0.6667, 0.1824], ["N", 0.3333, 0.1667, 0.1824], ["N", 0.5, 0.5, 0.1824], ["N", 0.6667, 0.8333, 0.1824], ["N", 0.5, 0.0, 0.1824], ["N", 0.6667, 0.3333, 0.1824], ["N", 0.8333, 0.6667, 0.1824], ["N", 0.8333, 0.1667, 0.1824], ["Ga", 0.0, 0.5, 0.2248], ["Ga", 0.1667, 0.8333, 0.2248], ["Ga", 0.0, 0.0, 0.2248], ["Ga", 0.1667, 0.3333, 0.2248], ["Ga", 0.3333, 0.6667, 0.2248], ["Ga", 0.3333, 0.1667, 0.2248], ["Ga", 0.5, 0.5, 0.2248], ["Ga", 0.6667, 0.8333, 0.2248], ["Ga", 0.5, 0.0, 0.2248], ["Ga", 0.6667, 0.3333, 0.2248], ["Ga", 0.8333, 0.6667, 0.2248], ["Ga", 0.8333, 0.1667, 0.2248], ["N", 0.1667, 0.6667, 0.2386], ["N", 0.3333, 1.0, 0.2386], ["N", 0.1667, 0.1667, 0.2386], ["N", 0.3333, 0.5, 0.2386], ["N", 0.5, 0.8333, 0.2386], ["N", 0.5, 0.3333, 0.2386], ["N", 0.6667, 0.6667, 0.2386], ["N", 0.8333, 1.0, 0.2386], ["N", 0.6667, 0.1667, 0.2386], ["N", 0.8333, 0.5, 0.2386], ["N", 0.0, 0.8333, 0.2386], ["N", 1.0, 0.3333, 0.2386], ["H", 0.3333, 1.0, 0.2607], ["H", 0.1667, 0.1667, 0.2607], ["H", 0.3333, 0.5, 0.2607], ["H", 0.5, 0.8333, 0.2607], ["H", 0.6667, 0.6667, 0.2607], ["H", 0.6667, 0.1667, 0.2607], ["H", 0.8333, 0.5, 0.2607], ["H", 0.0, 0.8333, 0.2607], ["H", 1.0, 0.3333, 0.2607], ["O", 0.1198, 0.8505, 0.8671], ["Ga", 0.2899, 0.3424, 0.942], ["Zr", 0.0056, 0.1518, 0.6735], ["Zr", 0.1537, 0.6455, 0.6591], ["Ga", 0.3323, 0.4221, 0.8259], ["O", 0.4517, 0.0428, 0.8038], ["O", 0.0437, 0.5387, 0.8626], ["O", 0.2811, 0.1595, 0.8671], ["O", 0.673, 0.2221, 0.6988], ["O", 0.0004, 0.4736, 0.642], ["O", 0.9342, 0.8878, 0.794], ["O", 0.1023, 0.6976, 0.7956], ["O", 0.169, 0.2913, 0.6471], ["Ga", 0.7446, 0.5275, 0.8298], ["Ga", 0.3485, 0.1258, 0.8303], ["O", 0.8646, 0.2152, 0.8603], ["Ga", 0.3231, 0.1132, 0.7231], ["O", 0.4498, 0.4949, 0.9592], ["Ga", 0.4545, 0.9221, 0.8332], ["Zr", 0.6733, 0.5011, 0.6787], ["N", 0.3953, 0.3015, 0.8131], ["Ga", 0.2085, 0.0196, 0.9439], ["N", 0.4781, 0.4834, 0.653], ["O", 0.4907, 0.67, 0.9087], ["O", 0.9639, 0.4664, 0.746], ["O", 0.1776, 0.8027, 0.7421], ["O", 0.3587, 0.7055, 0.9599], ["Ga", 0.3316, 0.8448, 0.9398], ["O", 0.2763, 0.5185, 0.7997], ["N", 0.1891, 0.153, 0.6965], ["Ga", 0.8483, 0.5132, 0.941], ["Ga", 0.0749, 0.6893, 0.8866], ["Ga", 0.008, 0.3293, 0.7355], ["O", 0.8368, 0.1844, 0.9598], ["O", 0.637, 0.808, 0.6444], ["Zr", 0.9828, 0.6477, 0.7218], ["N", 0.5723, 0.0515, 0.65], ["O", 0.1723, 0.9833, 0.8155], ["O", 0.9875, 0.0621, 0.8639], ["Ga", 0.866, 0.3759, 0.8724], ["Ga", 0.6545, 0.3137, 0.7305], ["O", 0.0189, 0.9784, 0.9626], ["Ga", 0.8657, 0.9923, 0.7758], ["N", 0.6868, 0.3466, 0.9545], ["O", 0.3092, 0.1967, 0.9598], ["O", 0.5058, 0.9937, 0.9608], ["Ga", 0.9885, 0.3485, 0.9437], ["Zr", 0.1445, 0.5869, 0.8204], ["Ga", 0.5089, 0.6806, 0.9468], ["O", 0.9423, 0.1148, 0.744], ["O", 0.4115, 0.0343, 0.8562], ["O", 0.9176, 0.7247, 0.7538], ["O", 0.6819, 0.0803, 0.9029], ["Zr", 0.3468, 0.8197, 0.7205], ["N", 0.476, 0.2155, 0.7492], ["O", 0.6759, 0.8083, 0.9614], ["O", 0.8072, 0.6655, 0.6473], ["Zr", 0.1013, 0.868, 0.7783], ["Zr", 0.7727, 0.9996, 0.8768], ["O", 0.2997, 0.7431, 0.8418], ["O", 0.1534, 0.3255, 0.8432], ["Ga", 0.9677, 0.2373, 0.8275], ["O", 0.9658, 0.2902, 0.6962], ["O", 0.7249, 0.2426, 0.7612], ["O", 0.536, 0.8334, 0.8073], ["O", 0.0072, 0.9789, 0.6488], ["Zr", 0.9086, 0.834, 0.9311], ["O", 0.8034, 0.8926, 0.9071], ["Ga", 0.5411, 0.1061, 0.7704], ["Zr", 0.9797, 0.8897, 0.8407], ["Ga", 0.1294, 0.1733, 0.7366], ["Ga", 0.8431, 0.8176, 0.6732], ["O", 0.7229, 0.5048, 0.7275], ["O", 0.513, 0.9554, 0.7482], ["O", 0.192, 0.8556, 0.9615], ["O", 0.6897, 0.3627, 0.646], ["O", 0.7043, 0.8214, 0.7623], ["O", 0.1834, 0.0539, 0.7527], ["Ga", 0.4892, 0.1305, 0.6736], ["Zr", 0.3904, 0.6968, 0.8786], ["O", 0.4397, 0.5825, 0.8488], ["Zr", 0.7131, 0.6336, 0.7672], ["O", 0.2131, 0.3283, 0.9069], ["O", 0.877, 0.1863, 0.6448], ["O", 0.9992, 0.5054, 0.9613], ["O", 0.8861, 0.3704, 0.9132], ["Ga", 0.6358, 0.9439, 0.6696], ["O", 0.3248, 0.6498, 0.6455], ["O", 0.7286, 0.3935, 0.8542], ["O", 0.9321, 0.6575, 0.912], ["O", 0.7685, 0.8537, 0.846], ["O", 0.8389, 0.6642, 0.9609], ["O", 0.1397, 0.3431, 0.9613], ["O", 0.8807, 0.5119, 0.6869], ["O", 0.1682, 0.6511, 0.7008], ["Ga", 0.3347, 0.2969, 0.6678], ["O", 0.1658, 0.8256, 0.6462], ["O", 0.4929, 0.4991, 0.7601], ["O", 0.9965, 0.8157, 0.6938], ["O", 0.2536, 0.7333, 0.9046], ["O", 0.814, 0.9739, 0.6832], ["O", 0.6701, 0.6755, 0.6912], ["O", 0.5534, 0.8745, 0.863], ["Ga", 0.1636, 0.9633, 0.6746], ["O", 0.357, 0.0143, 0.9201], ["Ga", 0.1545, 0.2137, 0.8757], ["Ga", 0.3226, 0.5082, 0.7611], ["Ga", 0.5055, 0.6581, 0.6682], ["Zr", 0.6571, 0.1576, 0.938], ["O", 0.4856, 0.7949, 0.691], ["Ga", 0.4503, 0.3269, 0.7761], ["Zr", 0.8273, 0.318, 0.6686], ["O", 0.0977, 0.9703, 0.9121], ["O", 0.4948, 0.3029, 0.6894], ["O", 0.9683, 0.3927, 0.8086], ["O", 0.3323, 0.1416, 0.6473], ["O", 0.3845, 0.6873, 0.7488], ["O", 0.8565, 0.0994, 0.8035], ["Ga", 0.2734, 0.002, 0.8845], ["Ga", 0.6001, 0.7335, 0.8301], ["N", 0.3361, 0.9891, 0.6969], ["Ga", 0.5396, 0.823, 0.7681], ["Ga", 0.8575, 0.4005, 0.7805], ["O", 0.6482, 0.6157, 0.8098], ["N", 0.1872, 0.3612, 0.7413], ["O", 0.754, 0.4839, 0.7895], ["O", 0.8955, 0.6896, 0.8394]]}, "definitions": "The barrier for holes is the channel's valence edge less the insulator's, and that for electrons is the insulator's conduction edge less the channel's. By our own rule, the glass's valence edge passes over one filled level for every 20 anions, which in oxides usually puts it 0.2 to 0.7 eV under the highest, and with nitrogen can put it further. Its conduction edge passes over up to as many empty levels that are spread over fewer than ten atoms.", "run_times": ["r²SCAN and HSE06 on the channel's crystal (4 atoms): 11 s on 16 vCPUs (Intel Xeon).", "melt, quench and vibrations of the glass with PET-MAD, 6 runs (113 atoms): 1,336 to 2,490 s each on 4 vCPUs (AMD EPYC, Intel Xeon).", "r²SCAN relaxation of the glass in the DFT code, 6 runs (113 atoms): 384 to 1,225 s each on 16 vCPUs (Intel Xeon).", "levels of the glass in the DFT code, once with HSE06 and twice with dielectric-dependent PBE0, 6 runs (113 atoms): 429 to 1,126 s each on 16 vCPUs (Intel Xeon).", "melt and quench of the insulator on the channel with PET-MAD, 10 runs (295 atoms): 810 to 1,778 s each on 16 vCPUs (AMD EPYC, Intel Xeon).", "r²SCAN relaxation of the stack in the DFT code, 10 runs (385 atoms): 361 to 1,089 s each on 16 vCPUs (Intel Xeon)."]}